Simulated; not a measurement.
{"formula": "LaRuO4F", "space_group": "C2/m", "property": "Bader charges", "method": {"name": "r²SCAN, with Bader's analysis of the density", "program": "our DFT code", "known_error": "In our tests on over 100 crystals, our DFT code's and VASP's mean charges of an element differed by 0.01 e in the median, and by about 0.3 e at most, in perchlorates, where our DFT code's match a calculation with all the electrons."}, "notes": ["Sites are numbered by element in the order of the structure's list, and are given only where an element's atoms differ by 0.05 e or more.", "A Bader charge is not an oxidation state: in a salt it's usually smaller, and in an alloy it also counts how the atoms share the space.", "Our own script averages the atoms' charges, and gives any maximum of the density on a bond between two like atoms of a non-metal or metalloid to those atoms.", "The remaining notes are on the crystal's structure and ground state.", "r²SCAN can choose the wrong magnetic order, or give one to a crystal that really has none."], "caution": "The crystal's structure or ground state is in some doubt; see the notes after the results.", "structure": {"cell": {"a": 9.836, "b": 7.543, "c": 7.105, "beta": 105.62}, "sites": [["La", "4i", 0.2045, 0, 0.1067], ["Ru", "4i", 0.3518, 0, 0.7142], ["O", "4i", 0.2509, 0, 0.4736], ["O", "4i", 0.4676, 0, 0.2591], ["O", "8j", 0.1962, 0.3257, 0.1425], ["F", "4i", 0.0163, 0, 0.8249]], "relaxed_in": "r²SCAN", "starting_structure": "a calculated one from the Alexandria database"}, "values": {"mean_charges_e": {"La": 2.32, "Ru": 2.16, "O": -0.93, "F": -0.78}, "charges_of_unlike_sites_e": {"O1": -0.86, "O2": -0.87, "O3": -0.99}, "mean_basin_volumes_Å3": {"La": 18.0, "Ru": 13.3, "O": 17.3, "F": 17.4}}, "ground_state": {"method": "r²SCAN", "program": "our DFT code", "energy_above_hull_meV_per_atom": 94, "magnetic_order": "antiferromagnetic"}, "notes_on_the_results": {"notes": ["The basins leave out 7% of the cell, where the density is under 0.001 electrons per bohr³.", "The remaining notes are on the crystal's structure and ground state.", "Without a U, the gap in r²SCAN of a compound with moments on an open d shell can be several times too narrow.", "The ground state leaves out spin–orbit coupling, which is strong on Ru, and can change or remove the moments, and with them the order and any gap."]}, "run_times": {"this_property": ["Our DFT code, r²SCAN single point with Bader charges (28 atoms, 80 k-points, spin-polarised): 37 s on 16 vCPUs (AMD EPYC)."]}}